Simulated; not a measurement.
{"formula": "SrCaAsI", "space_group": "R3m", "property": "orbital make-up of the electronic states", "method": {"name": "r²SCAN+rVV10, with Löwdin's projections of the states", "program": "our DFT code", "known_error": "In our tests on 61 crystals, our DFT code and VASP agreed within 0.05 eV on a centre and 1 point on a share nine times in ten, but another choice of orbitals often changes a share by 10 to 60% of itself, and typically moves a centre by 0.1 eV, or by 0.3 for an early metal's d and 0.7 for a metal's p."}, "notes": ["Our DFT code projects the states on free atoms' orbitals, made orthogonal by Löwdin's method, and our own script averages over energy, so counts and shares are approximate.", "A shell's centre is the mean energy of the middle 80% of its filled states, over all its element's atoms, and its marks are the means around their 10% and 90% points. Its count includes its share of the bonds, so a formally empty shell has one too.", "Energies are from the valence-band top, and states are counted down to −17 eV. A shell may have gaps between its marks, so its centre is a mean and needn't be a level. Weight in a distant band can pull a mark far out, and the centre too.", "The shares of the highest filled and the lowest empty state are means over any states that are degenerate with them. Those within 0.3 eV can differ, since a flatter band nearby can outweigh that state.", "The rest of the states lies in shells that aren't named, such as most elements' outer s, or in no orbital, as between the atoms. Most metals' empty p shells aren't projected on, so their neighbours' counts and shares take in part of that weight.", "The empty d shells of Sr and Ca are projected on for the shares, and not for the counts.", "The d shells of Sr and Ca are wide enough to take in part of the neighbours' states, so their weight in the filled states can be too high.", "These states are calculated without spin–orbit coupling, which would split I 5p.", "The remaining notes are on the crystal's structure and ground state.", "The gap in r²SCAN+rVV10 is typically 20 to 30% too narrow, by our tests."], "structure": {"cell": {"a": 4.475, "c": 22.756}, "sites": [["Sr", "3a", 0, 0, 0], ["Ca", "3a", 0, 0, 0.4649], ["As", "3a", 0, 0, 0.7379], ["I", "3a", 0, 0, 0.2302]], "relaxed_in": "r²SCAN+rVV10", "starting_structure": "a calculated one from the Open Quantum Materials Database"}, "values": {"filled_shells": {"As 4s": {"electrons_per_atom": 1.8, "centre_eV": -8.82, "lower_mark_eV": -9.0, "upper_mark_eV": -8.7}, "As 4p": {"electrons_per_atom": 5.0, "centre_eV": -0.68, "lower_mark_eV": -1.4, "upper_mark_eV": -0.2}, "I 5p": {"electrons_per_atom": 5.7, "centre_eV": -3.72, "lower_mark_eV": -4.4, "upper_mark_eV": -3.0}}, "shares_within_0.3_eV_of_the_valence_band_top_percent": {"As 4p": 71, "Ca 3d": 13, "Sr 4d": 13, "I 5p": 1, "the rest": 2}, "shares_within_0.3_eV_of_the_conduction_band_bottom_percent": {"Sr 4d": 52, "Ca 3d": 39, "As 4p": 1, "I 5p": 1, "the rest": 7}, "shares_of_the_highest_filled_state_percent": {"As 4p": 69, "Ca 3d": 14, "Sr 4d": 12, "I 5p": 4, "the rest": 1}, "shares_of_the_lowest_empty_state_percent": {"Sr 4d": 54, "Ca 3d": 39, "the rest": 7}}, "ground_state": {"method": "r²SCAN+rVV10", "program": "our DFT code", "energy_above_hull_meV_per_atom": 6, "magnetic_order": "none"}, "run_times": {"this_property": ["Our DFT code, r²SCAN+rVV10 single point with density of states, 2 runs (4 atoms, 7×7×7 k-mesh, 15×15×15 k-mesh for the density of states): 13 to 29 s each on 16 vCPUs.", "Of these, the runs added for the analysis of the shells (methods run: r²SCAN+rVV10) used 7.7 vCPU-minutes.", "Of these, the runs added for the analysis of the band edges (methods run: r²SCAN+rVV10) used 3.5 vCPU-minutes.", "A calculation may also rest on runs that weren't added for it."]}}